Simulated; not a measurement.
{"formula": "KAcCu2H6", "space_group": "C2/c", "property": "Bader charges", "method": {"name": "r²SCAN, with Bader's analysis of the density", "program": "our DFT code", "known_error": "In our tests on over 100 crystals, our DFT code's and VASP's mean charges of an element differed by 0.01 e in the median, and by about 0.3 e at most, in perchlorates, where our DFT code's match a calculation with all the electrons."}, "notes": ["Sites are numbered by element in the order of the structure's list, and are given only where an element's atoms differ by 0.05 e or more.", "A Bader charge is not an oxidation state: in a salt it's usually smaller, and in an alloy it also counts how the atoms share the space.", "Our own script averages the atoms' charges, and gives any maximum of the density on a bond between two like atoms of a non-metal or metalloid to those atoms.", "The values leave out spin–orbit coupling.", "The remaining notes are on the crystal's structure and ground state.", "The gap in r²SCAN is typically 20 to 30% too narrow, by our tests."], "values": {"mean_charges_e": {"K": 0.8, "Ac": 2.02, "Cu": 0.08, "H": -0.5}, "charges_of_unlike_sites_e": {"H1": -0.46, "H2": -0.54, "H3": -0.49}, "mean_basin_volumes_Å3": {"K": 22.1, "Ac": 26.0, "Cu": 16.2, "H": 11.1}}, "structure": {"cell": {"a": 8.189, "b": 8.476, "c": 8.666, "beta": 102.3}, "sites": [["K", "4e", 0, 0.0818, 0.25], ["Ac", "4e", 0, 0.5741, 0.25], ["Cu", "8f", 0.2252, 0.3417, 0.0958], ["H", "8f", 0.102, 0.2134, 0.9713], ["H", "8f", 0.1622, 0.4862, 0.5341], ["H", "8f", 0.2531, 0.3227, 0.2793]], "relaxed_in": "r²SCAN", "starting_structure": "a calculated one from the Alexandria database"}, "ground_state": {"method": "r²SCAN", "program": "our DFT code", "energy_above_hull_meV_per_atom": 33, "magnetic_order": "none"}, "run_times": {"this_property": ["Our DFT code, r²SCAN single point with Bader charges (20 atoms, 147 k-points): 16 s on 16 vCPUs (Intel Xeon)."]}}